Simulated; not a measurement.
{"formula": "RuPd3In4", "space_group": "P4/mmm", "property": "Mössbauer parameters", "of": {"nucleus": "99Ru"}, "method": {"name": "r²SCAN", "program": "dft", "known_error": "In our tests its isomer shifts missed 11 measured ones by 0.06 mm/s on average, of a range of 1.9."}, "notes": ["The parameters are for atoms at rest. Velocities are for the γ ray of 89.4 keV. The coupling is eQVzz, for the excited level's tabulated quadrupole moment Q of +231 mb (Stone, IAEA, INDC(NDS)-0833, 2021).", "The isomer shift is against Ru metal, from the density at the nucleus by a straight line that is fitted to the measured shifts of 11 sites. Four of those are complex ions, which we calculated in salts of our own choice. We haven't compared this nucleus's calculated couplings with measured ones.", "Spin–orbit coupling is left out, which can move the gradients at and beside In. In our tests it moved some heavy elements' by next to nothing, and Bi's in Bi₂Se₃ by over half."], "structure": {"cell": {"a": 3.238, "c": 13.088}, "sites": [["Ru", "1a", 0, 0, 0], ["Pd", "1b", 0, 0, 0.5], ["Pd", "2g", 0, 0, 0.2461], ["In", "2h", 0.5, 0.5, 0.119], ["In", "2h", 0.5, 0.5, 0.3738]], "relaxed_in": "r²SCAN", "starting_structure": "a calculated one from the Alexandria database"}, "values": {"sites": {"Ru": {"isomer_shift_mm_per_s": -0.8, "quadrupole_coupling_mm_per_s": 0.16, "Vzz_1e21_V_per_m2": 2.08, "asymmetry": 0, "Vzz_axis": "along c"}}}, "ground_state": {"method": "r²SCAN", "program": "dft", "energy_above_hull_meV_per_atom": 52, "magnetic_order": "none"}, "notes_on_the_results": {"notes": ["By Löwdin's projections, Ru's d orbitals hold 7.67 electrons, and dxy + dx²−y² − (dxz + dyz)/2 − dz² is −0.07, with z along the axis of Vzz. These counts move charge from anions to cations, so they compare only between sites with like neighbours, and to about 0.03 electron. A positive imbalance makes Vzz more positive, but uneven p orbitals, which aren't counted, often outweigh it."]}, "run_times": {"this_property": ["r²SCAN single point with electric field gradients (8 atoms, 2,888 k-points): 17 s on 16 vCPUs (AMD EPYC).", "r²SCAN single point with electric field gradients (8 atoms, 1,350 k-points): 24 s on 4 vCPUs (AMD EPYC).", "r²SCAN single point (8 atoms, 676 k-points): 12 s on 4 vCPUs (AMD EPYC).", "Together these used 6.9 vCPU-minutes."]}}